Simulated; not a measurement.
{"formula": "CuAl3As2Se2", "space_group": "P-4m2", "property": "point defect", "of": {"defect": "Cu on Al's site", "site": ["Al", "1d", 0, 0, 0.5]}, "method": {"name": "r²SCAN supercell at one k-point, searched from several starting structures in PBEsol, corrected for its size, and set against HSE06's band edges", "program": "VASP 6.6.1, with our DFT code for the band edges and the permittivity, and pydefect 0.10.1 for the correction", "known_error": "This sort of defect wasn't checked systematically, but donors' levels deeper than 0.1 eV were 0.4 eV from measured ones on average, and anion vacancies' 0.6 eV; formation energies were 0.5 eV off for Schottky and Frenkel pairs, nearly all in halides, and a like calculation of neutral oxygen vacancies was 0.8 eV off."}, "notes": ["Where Cu has a partly filled d or f shell, its levels are less sure, since r²SCAN misplaces such a shell.", "Only the nearest neighbours are listed, so longer bonds may be left out.", "The remaining notes are on the crystal's structure and ground state.", "r²SCAN puts Cu's and Ag's filled d levels too high, so such a compound's gap is typically 0.6 to 1.1 eV too narrow, and can close."], "caution": "Some of these results are doubtful; see the notes after them.", "values": {"host_band_gap_eV": 2.03, "stable_charges": [-1, -2], "further_charges_may_be_stable": true, "transition_levels": [{"charges": "-1/-2", "above_valence_band_eV": null, "below_conduction_band_eV": null}], "formation_energy_with_fermi_level_at_valence_band_top_eV": {"-1": null, "-2": 2.68}, "formation_energy_with_fermi_level_in_mid_gap_eV": 0.65, "growth_for_these_energies": {"favours_the_defect": "most", "chemical_potentials_from_elements_at_0_K_eV": {"Cu": 0.0, "Al": -1.25}, "in_equilibrium_with": ["the phases into which the crystal would decompose, in its place", "elemental As", "elemental Cu", "solid AlAs from the Materials Project"]}, "opposite_growth": {"chemical_potentials_from_elements_at_0_K_eV": {"Cu": 0.0, "Al": -1.03}, "in_equilibrium_with": ["the phases into which the crystal would decompose, in its place", "elemental Cu", "solid CuAlSe₂ from the Materials Project", "solid CuAl₅Se₈ (structure by analogy)"], "adds_to_formation_energy_eV": 0.22}}, "structure": {"cell": {"a": 3.972, "c": 11.271}, "sites": [["Cu", "1a", 0, 0, 0], ["Al", "1d", 0, 0, 0.5], ["Al", "2f", 0.5, 0.5, 0.2469], ["As", "2g", 0, 0.5, 0.3728], ["Se", "2g", 0, 0.5, 0.8779]], "relaxed_in": "r²SCAN", "starting_structure": "a calculated one, made by putting other elements into a structure from the Materials Project or the Crystallography Open Database and relaxing it with the learned potential PET-OMat"}, "ground_state": {"method": "r²SCAN", "program": "our DFT code", "energy_above_hull_meV_per_atom": 10, "magnetic_order": "none"}, "notes_on_the_results": {"notes": ["Charges from 0 to −4 were calculated, in a supercell of 64 atoms whose images lie 11.2 Å apart. There, at one mean-value k-point, away from Γ, VASP relaxed 16 defect structures with PBEsol, and then, with r²SCAN, the best at each charge that the defect held. A relaxation stops, often at its first step in the second functional, once it is predicted to gain under 4 meV more in the first or 8 meV in the second, and that gain is counted. One that runs out of steps may have up to 50 meV left. The size correction (after Kumagai and Oba) uses a static permittivity of 9.4 to 9.7 by axis. Of two sites it is on the one that is lowest at a charge of −2, by 0.26 eV in PBEsol. Its other charges were started only there, and on another site its levels may differ.", "Aligned by the mean electrostatic potential, HSE06's valence-band top lies 0.62 eV below r²SCAN's, and its conduction-band bottom 0.02 eV above r²SCAN's, whose gap is 1.39 eV with the supercell's settings. Unless it is said below, a deep level stays put while those edges move, so its depth changes by that edge's shift.", "The level (−1/−2) isn't settled: at a charge of −1, no state was found that holds its hole, but with a calculated band mass of 0.93 free-electron masses that would be bound too tightly for a hydrogen-like model. It isn't known whether the defect can turn positive.", "At a charge of −2, it has 4 As at 2.38 Å, where Al had 4 As at 2.45 Å.", "These energies put the crystal 10 meV per atom above its competing phases of other formulas, which is within the functional's error, so it is taken as level with them, which narrows the chemical potentials' range or fixes them.", "These further numbers aren't settled. With a calculated band mass of 0.93 free-electron masses, a hydrogen-like model would bind the hole at a charge of −1 by roughly 0.55 eV, though it doesn't hold for so tight an orbit.", "Whether a charge more positive than −1 is stable isn't known, since that turns on an energy that this method can't give.", "These numbers aren't settled, and are only for information. With the Fermi level at the valence-band top, the formation energy came out at 2.29 eV or less at a charge of 0 and 2.43 eV or less at −1. A bound isn't a run's energy, but that of the next charge with a weakly bound carrier added.", "With the Fermi level less than 0.69 eV below the conduction-band bottom its energy is below zero, so it would form until it had pushed the Fermi level back."]}, "run_times": {"this_property": ["Our DFT code, r²SCAN single point (8 atoms, 50 k-points): 8 s on 4 vCPUs (AMD EPYC).", "Our DFT code, HSE06 single point with band energies (8 atoms, 147 k-points, bands at 3 k-points): 88 s on 16 vCPUs (AMD EPYC).", "Our DFT code, r²SCAN single point with band energies (8 atoms, 150 k-points, bands at 4 k-points): 13 s on 4 vCPUs (AMD EPYC).", "Our DFT code, r²SCAN DFPT Γ-point phonons, permittivity and Born charges with their ground state (8 atoms, 128 k-points, further k-points of its own for the field's response): 41 s on 16 vCPUs (AMD EPYC).", "pydefect, finite-size charge corrections, 14 runs: 2 to 4 s each on 4 vCPUs, summing to 39 s.", "Its runs, timed or not, include those on the perfect crystal, and any on an element, but not those behind its hull of competing phases."]}}